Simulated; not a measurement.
{"formula": "CaGeO3", "space_group": "P-1", "property": "doping limits", "method": {"name": "r²SCAN supercells of the charged native defects, at one k-point, corrected for their size, and set against HSE06's band edges, with the energies of some that come near setting a limit from a larger supercell of 150 atoms", "program": "VASP 6.6.1, with our DFT code for the band edges and the permittivity, and pydefect 0.10.1 for the correction", "known_error": "Where two crystals' limits differed by 0.75 eV or more, the one with the lower value had reached the higher measured carrier density in 26 of 26 p-type pairs, mostly against three oxides, and 36 of 47 n-type ones, and in wide gaps the limits can be too hopeful by 0.7 eV or more."}, "notes": ["The limits are from vacancies of Ca, Ge and O; interstitial Ca, Ge and O; the antisites O on Ca, O on Ge, Ca on O, Ge on O, Ge on Ca and Ca on Ge. Of the sites of O, only three were calculated. Net charges are in brackets, with any spin. With its electrons paired, each is taken at its usual charges, or, if it has none, at growing charges of both signs, up to one that is too great for it, and beyond 4 only as far as its ions' full charges lead. Unpaired electrons are tried where one of those states has a level for them. A listed state needn't be the defect's stable one anywhere in the gap, and at a high charge may include carriers that the host traps beside it. The supercell has 60 atoms, and its images lie 9.7 Å apart. There, at one mean-value k-point, away from Γ, VASP relaxed 228 defect structures with PBEsol, and then, with r²SCAN, each defect's best at each charge that it held. A relaxation stops, often at its first step in the second functional, once it is predicted to gain under 4 meV more in the first or 8 meV in the second, and that gain is counted. One that runs out of steps may have up to 50 meV left. The size correction (after Kumagai and Oba) uses a static permittivity of 7.3 to 8.2 by axis.", "A limit is the Fermi level at which the first of these native defects costs nothing, and says nothing of whether a dopant dissolves or is shallow.", "The remaining notes are on the crystal's structure and ground state.", "A real form can lie above another if it is made at high pressure or temperature. DFT can also misrank two forms, as r²SCAN puts rutile above anatase, and hcp Co above bcc.", "The gap in r²SCAN is typically 20 to 30% too narrow, by our tests."], "caution": "Some of these results are doubtful; see the notes after them.", "values": {"host_band_gap_eV": 5.42, "p_type_limit_above_valence_band_eV": null, "n_type_limit_below_conduction_band_eV": null, "growth_for_these_limits": "the best for each doping"}, "structure": {"cell": {"a": 7.301, "b": 7.543, "c": 8.135, "alpha": 103.48, "beta": 94.69, "gamma": 90.11}, "sites": [["Ca", "2i", 0.0305, 0.2536, 0.0124], ["Ca", "2i", 0.2586, 0.9268, 0.7078], ["Ca", "2i", 0.2613, 0.426, 0.7084], ["Ge", "2i", 0.2221, 0.5558, 0.3223], ["Ge", "2i", 0.2251, 0.1063, 0.3184], ["Ge", "2i", 0.4466, 0.7738, 0.0945], ["O", "2i", 0.026, 0.5735, 0.192], ["O", "2i", 0.0278, 0.0239, 0.1883], ["O", "2i", 0.2252, 0.6373, 0.538], ["O", "2i", 0.2304, 0.1267, 0.5321], ["O", "2i", 0.2594, 0.3197, 0.2707], ["O", "2i", 0.2892, 0.7257, 0.9194], ["O", "2i", 0.3165, 0.2292, 0.904], ["O", "2i", 0.4186, 0.6296, 0.2387], ["O", "2i", 0.421, 0.9969, 0.2261]], "relaxed_in": "r²SCAN", "starting_structure": "a measured one from the Crystallography Open Database"}, "ground_state": {"method": "r²SCAN", "program": "our DFT code", "energy_above_hull_meV_per_atom": 12, "magnetic_order": "none"}, "notes_on_the_results": {"notes": ["Aligned by the mean electrostatic potential, HSE06's valence-band top lies 0.79 eV below r²SCAN's, and its conduction-band bottom 0.36 eV above r²SCAN's, whose gap is 4.28 eV with the supercell's settings. HSE06 can make a gap this wide too narrow, and both limits too hopeful. In our tests the limits were up to 0.7 eV too hopeful in main-group oxides and nitrides, and the gaps fell shortest in salts, while those of titanates and a tantalate were about right. The chemical potentials are bounded by the crystal's competing phases, calculated in our DFT code with r²SCAN at 0 K, and by O₂ at 1000 K and 1 bar, with free energies from CODATA and the NIST-JANAF tables. Any lower form of its own formula is ignored. These energies put the crystal 3 meV per atom above its competing phases of other formulas, which is within the functional's error, so it is taken as level with them, which narrows the chemical potentials' range or fixes them.", "With r²SCAN, VASP also relaxed the defects that come within 0.2 eV of setting the p-type limit in a larger supercell, of 150 atoms whose images lie 12.3 Å apart, and corrected them likewise. That changed their energies by +0.15 eV for interstitial Ca (2+), −0.04 eV for the O vacancy (2+) and −0.09 eV for Ge on Ca (2+). The results include those changes, while the structures and the other defects' energies are the first cell's. The first cell alone gave a p-type limit of 1.42 eV. In our tests, doubling the cell once more moved such defects' pinning levels by 0.03 eV on average, either way, and by 0.16 at most.", "p-type limit: not settled, since the whole cell rearranged around Ca on O (4+), which might pin first. The structures that did settle put it at 1.35 eV or more, counted from the valence-band top into the gap. With the Fermi level at that value, interstitial Ca (2+) and the O vacancy (2+) cost nothing. This is with chemical potentials, counted from the elements at 0 K, of −5.89 eV for Ca, −3.45 eV for Ge and −1.10 eV for O, in equilibrium with O₂ gas at 1000 K and 1 bar, solid CaGe₂O₅ from the Materials Project and solid Ca₂GeO₄ from the Materials Project.", "In that growth, with the Fermi level at the valence-band top, the formation energies, in the order in which the donors would pin it, are −2.70 eV for interstitial Ca (2+), −2.69 eV for the O vacancy (2+), −2.66 eV for Ge on Ca (2+), −4.42 eV for interstitial Ge (4+), −2.52 eV for interstitial Ge (3+, spin 1/2), −1.15 eV for interstitial Ge (2+), −1.60 eV for Ge on O (5+, spin 1/2), −0.46 eV for Ca on O (3+, spin 1/2), −0.43 eV for Ge on O (4+), −0.54 eV for Ge on O (6+), 0.47 eV for Ca on O (2+), 1.11 eV for Ge on O (3+, spin 1/2), 0.75 eV for Ge on Ca (+, spin 1/2), 2.01 eV for Ge on O (2+), 1.73 eV for the O vacancy (+, spin 1/2), 4.67 eV for O on Ge (2+), 4.71 eV for O on Ge (+, spin 1/2) and 4.85 eV for O on Ca (+, spin 1/2). Where a defect costs more at a greater charge, by these energies it never takes that charge with the Fermi level in the gap. For O on Ge (4+), a lower form of Ca on O (2+), a lower form of Ge on O (4+), a lower form of Ge on O (6+) and a lower form of Ge on O (3+, spin 1/2) there is only a rough estimate from PBEsol, by which each would pin the Fermi level later. Interstitial Ca (2+) has 5 O at 2.19 to 2.55 Å, and 2 O atoms have moved 1.0 Å off their sites.", "n-type limit: not settled, since the whole cell rearranged around one form of the Ca vacancy (2−), which might pin first. The structures that did settle put it at 0.74 eV or more, counted from the conduction-band bottom into the gap. With the Fermi level at that value, interstitial O (2−) costs nothing. This is with chemical potentials, counted from the elements at 0 K, of −4.17 eV for Ca, 0.00 eV for Ge and −2.82 eV for O, in equilibrium with elemental Ge, solid CaGe₂O₅ from the Materials Project and solid Ca₂GeO₄ from the Materials Project.", "In that growth, with the Fermi level at the conduction-band bottom, the formation energies, in the order in which the acceptors would pin it, are −1.48 eV for interstitial O (2−), −0.51 eV for the Ca vacancy (2−), −0.23 eV for O on Ca (4−), 0.69 eV for Ca on Ge (2−), 2.13 eV for the Ge vacancy (4−), 1.09 eV for Ge on O (2−), 1.83 eV for O on Ca (3−, spin 1/2), 4.02 eV for O on Ge (4−), 3.19 eV for the Ge vacancy (3−, spin 1/2), 1.39 eV for interstitial O (−, spin 1/2), 5.24 eV for O on Ge (3−, spin 1/2), 1.88 eV for Ge on O (−, spin 1/2), 3.77 eV for O on Ca (2−), 3.00 eV for the Ca vacancy (−, spin 1/2), 6.21 eV for O on Ge (2−), 3.11 eV for Ca on Ge (−, spin 1/2), 6.27 eV for O on Ca (−, spin 1/2) and 8.04 eV for O on Ge (−, spin 1/2). For a lower form of the Ge vacancy (4−), a lower form of O on Ca (2−), a lower form of O on Ge (2−), O on Ge (6−), Ca on O (2−), Ca on O (4−), a lower form of Ge on O (2−) and Ge on O (4−) there is only a rough estimate from PBEsol, by which each would pin the Fermi level later. Interstitial O (2−) has 3 Ge at 1.92 to 2.01 Å and 1 Ca at 2.51 Å, and 2 O atoms have moved 0.6 to 0.7 Å off their sites.", "O on Ca (2+) is left out, since it doesn't hold that charge here, and takes electrons from the valence band or from distant atoms. Whether a defect holds a charge was tested only in PBEsol or r²SCAN, so a state that is left out might be held with the Fermi level between r²SCAN's band edge and HSE06's.", "The remaining notes are on the crystal's structure and ground state.", "The crystal lies 12 meV per atom above another structure of this formula, one from the Materials Project in space group I4_1/a."]}, "run_times": {"this_property": ["Our DFT code, r²SCAN single point (30 atoms, 24 k-points): 8 s on 16 vCPUs (AMD EPYC).", "Our DFT code, HSE06 single point with band energies (30 atoms, 18 k-points, bands at 6 k-points): 3.8 min on 16 vCPUs (AMD EPYC).", "Our DFT code, r²SCAN single point with band energies (30 atoms, 48 k-points, bands at 4 k-points): 12 s on 16 vCPUs (AMD EPYC).", "Our DFT code, r²SCAN DFPT Γ-point phonons, permittivity and Born charges with their ground state (30 atoms, 24 k-points, further k-points of its own for the field's response): 2.0 min on 16 vCPUs (AMD EPYC).", "pydefect, finite-size charge corrections, 267 runs: 1 to 4 s each on 4 vCPUs, summing to 8.7 min.", "Our DFT code, r²SCAN DFPT permittivity and Born charges with their ground state (30 atoms, 24 k-points, further k-points of its own for the field's response): 44 s on 16 vCPUs (AMD EPYC).", "Our DFT code, RPA@r²SCAN dielectric matrix at one q-point with its ground state (30 atoms, 2 k-points, 1,811 empty bands, 150 eV screening cutoff): 73 s on 16 vCPUs (AMD EPYC).", "Our DFT code, DD-RSH-CAM single point (30 atoms, 18 k-points): 4.7 min on 16 vCPUs (AMD EPYC).", "Our DFT code, DD-RSH-CAM's screened stand-in single point with band energies (30 atoms, 18 k-points, bands at 6 k-points): 7.3 min on 16 vCPUs (Intel Xeon).", "Its runs, timed or not, include those on the perfect crystal, and any on an element, but not those behind its hull of competing phases."]}}